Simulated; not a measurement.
{"what": "Modifying a surface, as before an etch: H replaced by Cl, on Si(110), with one H on each top Si atom", "coverage": "9 exchanges in the cell, which is 7.2 per nm², or 3/2 for each (1×1) cell of the unreconstructed face", "series": "The coverage changes, through 1, 3, 6, 9 and 12 in the cell.", "method": "Plane-wave PAW DFT in our DFT code, with a smooth cutoff centred on 570 eV, a Γ-centred 3×3 mesh, a dipole correction, and Gaussian smearing of 0.02 eV, extrapolated to zero. Slabs and gases were relaxed in r²SCAN+rVV10. RPBE, rev-vdW-DF2 and HSE06 are single points on the r²SCAN+rVV10 structures and lattice, and of those only rev-vdW-DF2 has dispersion. The cell keeps the untreated lattice, so a modified layer can be strained. Energies have no zero-point, thermal or spin–orbit terms, and none is a barrier. Each slab's energy had a search for lower electronic states, spin-polarised ones included (a lighter one in HSE06). Each gas is the lowest of a few shapes, in each functional's own lowest spin, which needn't be the measured ground state.", "starting_surface": "H₂₄Si₆₀, over 125.4 Å². The slab was cut from the bulk crystal, with 5 atomic layers and an H-capped back. The lowest layer and its H are held.", "search": "Basin hopping with short anneals, on the learned potentials PET-MAD-XS and PET-MAD-S (1.6), which have no spin, tried 10,110 structures, with the added atoms on the surface, in its bonds and beneath it. The lowest structures on like materials, at a lower coverage (repeated at other sites) and with other added elements were also tried here, first on a learned potential. The surface's own atoms could move, but none was added or lost beyond the exchange, which fixes only the net composition. A structure didn't count if a molecule had come off (but for a hydride that hydrogen bonds hold), if two like added atoms had bonded, if one lay among the held atoms, or if it stood over 6 Å above the starting top. DFT calculated 16 of them and relaxed 7, with PET-MAD-S choosing the optimiser's steps. The lowest in this cell needn't be the real surface's form, nor one that it can reach.", "known_errors": "This kind's check against measurements passed for structures, and missed for energies and levels. In r²SCAN+rVV10, 25 bond lengths of adatoms on metals, Si and Ge were off by a mean 1.3% (0.03 Å), and the commonest site was right in all 30 layers, though for I on Ni(100) the lowest structure was a rebuilt one, and not the measured overlayer. It overbound H, O, Cl and I on metals by a mean 12% of the bond to the free atom (0.41 eV in 14 cases, against a mark of 8%), and by 28% in the four with a halogen. On those 14, rev-vdW-DF2 erred by 12% and RPBE by 5%. They take the lowest calculated coverage, which can be below the measured one. In r²SCAN+rVV10, eight changes of a work function, ionisation energy or electron affinity were off by a mean 38% (0.51 eV, against a mark of 25%), and 11 of 12 measured signs were right. The largest error was 87% (2.6 eV), for O on diamond, where the search found a rebuilt layer that the real surface needn't have. No binding energy was checked on a semiconductor. Against nine measured enthalpies of reactions among main-group gases, the bare electronic energies were off by a mean 2% (0.16 eV) in r²SCAN+rVV10, 8% in RPBE, 5% in rev-vdW-DF2 and 2% in HSE06. Against four of tungsten's fluorides, which also lack spin–orbit coupling, r²SCAN+rVV10 overbound by a mean 7% (0.9 eV). Removal energies haven't been checked against measurements, and aren't etch rates. They can jump by several eV between coverages, with how well the hole heals. Of about 1,600 whose remaining atoms another calculation also reached, a fifth were over 10% lower with the rest in its lowest known form. RPBE's removal energies can be far below the others'. In one test each on Si, TiN and HfO₂, relaxing the slabs in RPBE at its own volume raised them by 1, 5 and 19% (up to 0.65 eV), which closed under a fifth of that difference. A second search, twice as hard and from another seed, ended over 0.05 eV a cell above or below the first in 3 of 78 plain overlayers, and in 33 of 76 rebuilt layers. Those 33 differed by a median 3% of the mean reaction energy (0.04 eV), and four by over 10%. On the same structures and one k-point, VASP differed from our DFT code by a mean 0.7% in both 173 reaction energies (0.01 eV) and 100 removal energies (0.03 eV).", "lowest_structure_in_r²SCAN+rVV10": "The added atoms lie on the surface, and break none of its back bonds.", "reaction_energies_eV (negative is downhill)": [{"reaction": "H(surface) + HCl(g) → Cl(surface) + H₂(g)", "mean_from_the_starting_surface": {"r²SCAN+rVV10": -0.72, "RPBE": -0.39, "rev-vdW-DF2": -0.71, "HSE06": -0.47}, "methods_on_its_sign": "they agree", "mean_from_6_to_9_in_the_cell": {"r²SCAN+rVV10": -0.54, "RPBE": -0.17, "rev-vdW-DF2": -0.52, "HSE06": -0.27}}, {"reaction": "H(surface) + 1/2 Cl₂(g) → Cl(surface) + 1/2 H₂(g)", "mean_from_the_starting_surface": {"r²SCAN+rVV10": -1.68, "RPBE": -1.29, "rev-vdW-DF2": -1.57, "HSE06": -1.45}, "methods_on_its_sign": "they agree"}], "taking_off_an_atom": {"about": "The energy to take one atom of the surface into the gas, alone or with ligands from within 5 Å. PET-MAD-S ranked up to 12 unlike atoms that have enough within that reach, mostly with only their own and the nearest others, and DFT relaxed what the easiest of those left behind. That had no further search, so each value is an upper bound on its reaction's energy in this cell. A lone atom was taken from a modified site. Bonds and moves are net changes, since a like atom can drop into the hole. Only these products were tried.", "from_this_surface": [{"leaves_as": "SiCl(g)", "its_unpaired_electrons_in_r²SCAN+rVV10": 1, "energy_eV": {"r²SCAN+rVV10": 5.23, "RPBE": 3.77, "rev-vdW-DF2": 4.7, "HSE06": 4.91}, "methods_on_the_sign": "they agree", "bonds_cut": {"Si–Si": 3}, "net_bonds_gained_by_the_rest": {"Si–Si": 2}, "its_ligands": "It had 1 of its 1 ligand already.", "atoms_tried": 8, "largest_move_of_the_rest_Å": 1.3, "doubts": ["Some of these results are doubtful; see the notes after them."], "notes_on_the_results": {"doubts": ["It has little or no gap in r²SCAN+rVV10, and the mesh was chosen for a slab with one."]}}, {"leaves_as": "SiCl₂(g)", "its_unpaired_electrons_in_r²SCAN+rVV10": 0, "energy_eV": {"r²SCAN+rVV10": 4.13, "RPBE": 2.21, "rev-vdW-DF2": 3.47, "HSE06": 3.52}, "methods_on_the_sign": "they agree", "bonds_cut": {"Si–Si": 3, "Si–Cl": 1}, "net_bonds_gained_by_the_rest": {"Si–Si": 2}, "its_ligands": "It had 1 of its 2 ligands, and took 1 from other atoms.", "atoms_tried": 7, "largest_move_of_the_rest_Å": 1.23}, {"leaves_as": "SiCl₄(g)", "its_unpaired_electrons_in_r²SCAN+rVV10": 0, "energy_eV": {"r²SCAN+rVV10": 4.19, "RPBE": 2.01, "rev-vdW-DF2": 3.79, "HSE06": 3.58}, "methods_on_the_sign": "they agree", "bonds_cut": {"Si–Si": 3, "Si–Cl": 3}, "net_bonds_gained_by_the_rest": {"Si–Si": 3}, "its_ligands": "It had 1 of its 4 ligands, and took 3 from other atoms.", "atoms_tried": 4, "largest_move_of_the_rest_Å": 0.93, "doubts": ["Some of these results are doubtful; see the notes after them."], "notes_on_the_results": {"doubts": ["It has little or no gap in r²SCAN+rVV10, and the mesh was chosen for a slab with one."]}}], "from_the_starting_surface": [{"leaves_as": "SiH(g)", "its_unpaired_electrons_in_r²SCAN+rVV10": 1, "energy_eV": {"r²SCAN+rVV10": 6.34, "RPBE": 5.36, "rev-vdW-DF2": 5.85, "HSE06": 6.21}, "methods_on_the_sign": "they agree", "bonds_cut": {"Si–Si": 3}, "net_bonds_gained_by_the_rest": {"Si–Si": 2}, "its_ligands": "It had 1 of its 1 ligand already.", "atoms_tried": 2, "largest_move_of_the_rest_Å": 1.29, "doubts": ["Some of these results are doubtful; see the notes after them."], "notes_on_the_results": {"doubts": ["It has little or no gap in r²SCAN+rVV10, and the mesh was chosen for a slab with one."]}}]}, "the_modified_layer": {"about": "All in r²SCAN+rVV10, as means over each group. For the surface's own atoms, two numbers are the values before and after the modification. Bonds are judged by distance. A back bond joins two of the starting surface's atoms, other than H and terminal groups, and counts as broken once it's 25% longer or another atom has gone into it. ICOHP (more negative for a stronger covalent bond, and not a bond energy) and the bond order ICOBI come from our DFT code's own, still provisional projection, and compare only between bonds of the same elements. Bader's charges are left out where their basins are in doubt. Löwdin's depend on the projection, and show only trends.", "added_atoms": [{"atoms": "9 Cl, bonded to 1 Si", "height_over_those_Å": 1.85, "Bader_charge_e": -0.75, "Löwdin_charge_e": -0.2, "Cl–Si": {"length_Å": 2.063, "ICOHP_eV": -7.07, "ICOBI": 0.89}}], "lowest_and_highest_added_atom_over_the_starting_top_Å": [0.47, 0.7], "mean_distance_to_the_nearest_like_added_atom_Å": {"Cl": 3.48}, "the_surface's_atoms": [{"atoms": "9 Si, bonded to 1 Cl of the added atoms", "rise_Å": -0.03, "Bader_charge_e": [0.67, 0.67], "change_of_Löwdin_charge_e": 0.22, "back_bonds_an_atom": {"before": 3.0, "kept": 3.0}, "kept_back_bonds": {"to": "Si", "length_Å": [2.346, 2.335], "ICOHP_eV": [-5.56, -5.57], "ICOBI": [0.951, 0.893]}}], "broken_back_bonds_in_the_cell": 0}, "levels_eV": {"about": "The edges are the highest filled and lowest empty levels on the mesh, from the vacuum over the top face. The whole slab's are often states of its untreated back, so the upper half's take only levels with a third or more of their weight above about the starting slab's middle, and can jump by 1 eV or more as a level crosses that share. They are a thin slab's, which may be surface states, and aren't the bulk's ionisation energy or electron affinity.", "edges": {"r²SCAN+rVV10": {"before": {"whole_slab": [-4.82, -3.59], "upper_half": [-4.82, -3.59]}, "after": {"whole_slab": [-5.87, -4.7], "upper_half": [-5.87, -4.7]}}, "HSE06": {"before": {"whole_slab": [-5.05, -3.4], "upper_half": [-5.05, -3.4]}, "after": {"whole_slab": [-6.19, -4.59], "upper_half": [-6.19, -4.59]}}}, "rise_of_the_vacuum_level_over_the_held_atoms'_potential": {"r²SCAN+rVV10": 1.07, "RPBE": 1.0, "rev-vdW-DF2": 1.03, "HSE06": 1.15}}, "other_structures": {"others_that_r²SCAN+rVV10_relaxed_to_within_0.01_to_0.2_eV_a_cell": 3, "some_with_other_sites_or_bonds (which needn't be the next lowest)": [{"r²SCAN+rVV10_energy_above_this_one_eV_a_cell": 0.93, "added_atoms": "9 Cl bonded to 1 Si. Broken bonds of the surface's own: 1. New ones: 1."}]}, "structure": {"about": "Relaxed in r²SCAN+rVV10, in Cartesian Å, and without its 48 deepest atoms.", "cell": [[11.531, 0.0, 0.0], [0.0, 10.872, 0.0], [0.0, 0.0, 30.0]], "added": ["Cl 3.85 6.07 12.79", "Cl 0.00 6.07 12.79", "Cl 7.69 6.07 12.79", "Cl 5.77 8.79 12.73", "Cl 1.92 8.79 12.73", "Cl 9.61 8.79 12.73", "Cl 0.00 1.16 12.56", "Cl 7.69 1.16 12.56", "Cl 3.84 1.16 12.56"], "others": ["H 1.92 3.16 12.03", "H 5.77 3.16 12.03", "H 9.61 3.16 12.03", "Si 3.84 5.30 10.88", "Si 7.69 5.30 10.88", "Si 0.00 5.30 10.88", "Si 5.77 9.63 10.86", "Si 1.92 9.63 10.86", "Si 9.61 9.63 10.86", "Si 5.77 4.00 10.81", "Si 1.92 4.00 10.81", "Si 9.61 4.00 10.81", "Si 3.84 0.07 10.80", "Si 7.69 0.07 10.80", "Si 0.00 0.07 10.80", "Si 3.84 6.80 9.05", "Si 7.69 6.80 9.05", "Si 0.00 6.80 9.05", "Si 1.92 8.15 9.02", "Si 5.77 8.15 9.02", "Si 9.61 8.15 9.02", "Si 3.85 1.38 8.88", "Si 7.69 1.38 8.88", "Si 0.00 1.38 8.88", "Si 1.92 2.71 8.88", "Si 5.77 2.71 8.88", "Si 9.61 2.71 8.88"]}, "run_times": ["r²SCAN+rVV10 relaxation of the starting surface in our DFT code, with other functionals' single points (84 atoms): 344 s on 16 vCPUs (AMD EPYC).", "r²SCAN+rVV10 relaxations of a gas in our DFT code, with other functionals' single points, 7 runs (2 to 5 atoms): 29 to 682 s each on 8 vCPUs (AMD EPYC).", "relaxations with the treatment undone, on the learned potential PET-MAD-S (1.6): 186 s on 16 vCPUs (AMD EPYC 9755).", "r²SCAN+rVV10 relaxations of the surfaces that products leave behind, in our DFT code, with other functionals' single points, 2 runs (79 to 82 atoms): 886 to 7,810 s each on 16 vCPUs (AMD EPYC, Intel Xeon).", "HSE06 single points in our DFT code, from r²SCAN+rVV10's states, 2 runs (84 atoms): 1,144 to 3,054 s each on 32 vCPUs (AMD EPYC 9755, Intel Xeon).", "a look for atoms to remove, on the learned potential PET-MAD-S (1.6), 2 runs: 26 to 128 s each on 16 vCPUs (Intel Xeon).", "basin hopping on the learned potentials PET-MAD-XS and PET-MAD-S (1.6), 2 runs (84 atoms): 889 to 1,270 s each on 16 vCPUs (AMD EPYC, Intel Xeon).", "r²SCAN+rVV10 relaxations of a coverage's candidates in our DFT code, with other functionals' single points (84 atoms): 1,840 s on 16 vCPUs (Intel Xeon).", "relaxations with a learned potential, and not DFT, 3 runs (84 atoms): 1 s each on one shared H100."]}